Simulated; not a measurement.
{"material": "ZnPS₃ on arsenene", "family": "stacked monolayers of unlike semiconductors", "design": {"first": "arsenene", "second": "ZnPS3"}, "what": "The band offsets of one monolayer on another. The barrier for an electron is the second sheet's conduction edge less the first's, and for a hole the first's valence edge less the second's. Where a sheet's two faces are of different elements, the one named last faces the other sheet. A polar sheet's free structure may be given either way up. No sheet's stability was tested. Structures are Cartesian, in Å.", "method": "Each free sheet is relaxed in r²SCAN+rVV10 within its structure type, after a rough relaxation in PBEsol. Its band edges against the vacuum are HSE06's, with r²SCAN's shift by spin–orbit coupling. A slightly strained common cell, relaxed in r²SCAN+rVV10, adds the dipole that joining makes. It stands for a twisted or incommensurate stack, on which the spacing and binding depend. The sheets' mixing of states and screening of each other are left out, as are excitons, and an alloy is one ordered cell. All is in VASP, without spin polarisation.", "check_against_measurements": {"summary": "No barrier for electrons was scored against a measurement in this family. Five between dichalcogenides of Mo, W or Pt were missed by 0.07 eV on average (Baranowski 2017, Li 2021, Catanzaro 2023, Zhao 2024, Zhang 2025). The one that was found for another sheet, from MoS₂ into BN, is converted from two measurements for holes that disagree (Xing 2020, Huberich 2026), and the calculation is 1.3 eV under their mean. The barrier for holes failed its check, mostly through doubtful measurements that it missed by up to 2.8 eV, as from WSe₂ into SnS₂ (Zribi 2019). It was 0.4 to 0.5 eV too small into BN from three dichalcogenides (Ulstrup 2019, Sushko 2020, Magorrian 2022), and 0.4 too large from MoSe₂ into PbI₂ (Xiao 2020). From WS₂ into GaS it is 0.97 eV, against 0.58 for stoichiometric GaS and 0.92 for a sulphur-poor film (Lu 2021). The least change below is a guess from those misses. No binding energy was checked.", "properties": {"barrier for electrons": {"bar": "unchecked", "least_change_taken_as_resolved": "0.6 eV"}}, "failed": {"barrier for holes": "an error in a change of 1.12 eV, against a bar of 0.35 and 1.07 for predicting no change, mostly through three doubtful measurements among nine"}}, "caution": "Some of these results are doubtful; see the notes after them.", "first": {"name": "arsenene", "formula": "As", "structure_type": "a buckled honeycomb", "edges_against_the_facing_vacuum_eV": {"r2SCAN": {"valence": -5.662, "conduction": -3.724}, "HSE06": {"valence": -5.839, "conduction": -3.596}, "HSE06_with_spin_orbit_shift": {"valence": -5.713, "conduction": -3.596}}, "edges_in_this_cell's_zone": ["Γ", "0.68 Å⁻¹ from Γ"], "gap_eV": 2.117, "least_direct_gap_eV": 2.726, "vacuum_rise_from_far_to_facing_side_eV": 0.0, "before_relaxing": {"symbols": ["As", "As"], "cell": [[3.5224, 0.0, 0.0], [-1.7612, 3.050488, 0.0], [0.0, 0.0, 15.236379]], "positions": [[0.0, 0.0, 7.0], [0.0, 2.033659, 8.236379]]}, "relaxed": {"symbols": ["As", "As"], "cell": [[3.564019, 0.0, 0.0], [-1.78201, 3.086531, 0.0], [0.0, 0.0, 15.377451]], "positions": [[0.0, 0.0, 7.0], [0.0, 2.057687, 8.377451]]}}, "second": {"name": "ZnPS3", "formula": "ZnPS3", "structure_type": "a honeycomb of cations around pairs of P, like FePS₃", "edges_against_the_facing_vacuum_eV": {"r2SCAN": {"valence": -6.322, "conduction": -3.535}, "HSE06": {"valence": -6.744, "conduction": -3.314}, "HSE06_with_spin_orbit_shift": {"valence": -6.748, "conduction": -3.318}}, "edges_in_this_cell's_zone": ["K", "Γ"], "gap_eV": 3.43, "least_direct_gap_eV": 3.683, "vacuum_rise_from_far_to_facing_side_eV": 0.0, "before_relaxing": {"symbols": ["Zn", "P", "S", "Zn", "P", "S", "S", "S", "S", "S"], "cell": [[6.01046, -0.0, 0.0], [-3.00523, 5.205211, 0.0], [0.0, 0.0, 17.233791]], "positions": [[-0.002636, 3.471663, 8.616895], [-0.002636, 0.001522, 7.511393], [1.977072, 0.001522, 7.0], [3.002595, 1.736592, 8.616895], [3.002595, 5.206733, 9.722397], [3.992448, 3.492256, 10.233791], [0.987218, 1.715998, 10.233791], [1.022887, 5.206733, 10.233791], [2.012741, 3.492256, 7.0], [-0.992489, 1.715998, 7.0]]}, "relaxed": {"symbols": ["Zn", "P", "S", "Zn", "P", "S", "S", "S", "S", "S"], "cell": [[5.941912, 0.0, 0.0], [-2.970956, 5.145847, 0.0], [0.0, 0.0, 17.199653]], "positions": [[-0.002606, 3.432069, 8.599826], [5.939306, 0.001505, 7.505527], [1.957733, 0.001505, 6.999999], [2.96835, 1.716787, 8.599826], [5.939306, 0.001505, 9.694125], [3.948519, 3.449649, 10.199653], [0.977563, 1.699208, 10.199653], [3.978968, 0.001505, 10.199653], [1.988181, 3.449649, 6.999999], [4.959137, 1.699208, 6.999999]]}}, "alignment": "type I, with both carriers lowest in arsenene", "barriers_from_first_into_second_eV": {"electron": 0.165, "hole": 1.148}, "stack": {"principal_strains": [[0.006, 0.006], [-0.0059, -0.0059]], "spacing_A": 3.589, "rigid_binding_meV_per_A2": 12.43, "rise_of_second_sheet_by_the_dipole_eV": -0.113, "before_relaxing": {"symbols": ["As", "As", "As", "As", "As", "As", "As", "As", "As", "As", "As", "As", "As", "As", "As", "As", "As", "As", "As", "As", "As", "As", "As", "As", "As", "As", "As", "As", "As", "As", "As", "As", "As", "As", "As", "As", "As", "As", "Zn", "P", "S", "Zn", "P", "S", "S", "S", "S", "S", "Zn", "P", "S", "Zn", "P", "S", "S", "S", "S", "S", "Zn", "P", "S", "Zn", "P", "S", "S", "S", "S", "S", "Zn", "P", "S", "Zn", "P", "S", "S", "S", "S", "S", "Zn", "P", "S", "Zn", "P", "S", "S", "S", "S", "S", "Zn", "P", "S", "Zn", "P", "S", "S", "S", "S", "S", "Zn", "P", "S", "Zn", "P", "S", "S", "S", "S", "S"], "cell": [[15.628286, 0.0, 0.0], [-7.814142, 13.534492, 0.0], [0.0, 0.0, 21.970105]], "positions": [[12.749391, 2.137025, 7.0], [10.693038, 2.374473, 8.377451], [9.459226, 0.712342, 7.0], [7.402873, 0.949789, 8.377451], [9.870497, 4.27405, 7.0], [7.814144, 4.511498, 8.377451], [6.580331, 2.849367, 7.0], [4.523978, 3.086814, 8.377451], [3.290166, 1.424683, 7.0], [1.233813, 1.662131, 8.377451], [0.0, 0.0, 7.0], [13.571933, 0.237448, 8.377451], [10.281768, 7.835759, 7.0], [8.225415, 8.073206, 8.377451], [6.991602, 6.411075, 7.0], [4.935249, 6.648523, 8.377451], [3.701437, 4.986392, 7.0], [1.645084, 5.223839, 8.377451], [0.411271, 3.561709, 7.0], [-1.645082, 3.799156, 8.377451], [7.402873, 9.972784, 7.0], [5.34652, 10.210231, 8.377451], [4.112708, 8.548101, 7.0], [2.056355, 8.785548, 8.377451], [0.822542, 7.123417, 7.0], [-1.233811, 7.360865, 8.377451], [-2.467624, 5.698734, 7.0], [11.104309, 5.936181, 8.377451], [4.523979, 12.109809, 7.0], [2.467626, 12.347257, 8.377451], [1.233813, 10.685126, 7.0], [-0.82254, 10.922573, 8.377451], [-2.056352, 9.260442, 7.0], [-4.112705, 9.49789, 8.377451], [-1.645081, 12.822151, 7.0], [-3.701434, 13.059598, 8.377451], [-4.935247, 11.397467, 7.0], [8.636686, 11.634915, 8.377451], [9.241429, 1.456173, 13.370278], [7.008817, 7.901169, 14.464577], [10.000886, 5.30996, 14.970105], [8.125123, 4.678671, 13.370278], [7.008817, 7.901169, 12.275979], [6.260799, 4.014355, 11.770451], [9.632598, 3.396276, 11.770451], [8.48197, 6.62538, 11.770451], [7.733952, 2.738567, 14.970105], [6.640528, 5.987486, 14.970105], [4.776204, 5.323171, 13.370278], [2.543592, 11.768167, 14.464577], [5.535662, 9.176958, 14.970105], [3.659898, 8.545669, 13.370278], [2.543592, 11.768167, 12.275979], [1.795575, 7.881353, 11.770451], [5.167374, 7.263274, 11.770451], [4.016746, 10.492378, 11.770451], [3.268728, 6.605564, 14.970105], [2.175304, 9.854484, 14.970105], [-4.154244, 13.057166, 13.370278], [1.427286, 5.96767, 14.464577], [4.419356, 3.376461, 14.970105], [2.543592, 2.745172, 13.370278], [1.427286, 5.96767, 12.275979], [0.679268, 2.080856, 11.770451], [4.051067, 1.462777, 11.770451], [2.900439, 4.691881, 11.770451], [2.152421, 0.805068, 14.970105], [1.058997, 4.053987, 14.970105], [0.31098, 9.190169, 13.370278], [5.89251, 2.100672, 14.464577], [1.070438, 13.043956, 14.970105], [-0.805326, 12.412666, 13.370278], [5.89251, 2.100672, 12.275979], [-2.66965, 11.748351, 11.770451], [0.70215, 11.130272, 11.770451], [7.365663, 0.824883, 11.770451], [-1.196496, 10.472562, 14.970105], [5.524221, 0.186989, 14.970105], [-0.805326, 3.389672, 13.370278], [-3.037939, 9.834668, 14.464577], [-0.045869, 7.243459, 14.970105], [-1.921633, 6.61217, 13.370278], [-3.037939, 9.834668, 12.275979], [11.84233, 5.947854, 11.770451], [-0.414157, 5.329775, 11.770451], [-1.564785, 8.558879, 11.770451], [13.315483, 4.672065, 14.970105], [-3.406227, 7.920985, 14.970105], [5.892511, 11.123667, 13.370278], [11.474041, 4.034171, 14.464577], [14.466111, 1.442962, 14.970105], [12.590347, 0.811673, 13.370278], [11.474041, 4.034171, 12.275979], [2.911881, 13.68185, 11.770451], [6.283681, 13.063771, 11.770451], [12.947194, 2.758382, 11.770451], [4.385035, 12.406061, 14.970105], [11.105752, 2.120488, 14.970105], [10.357735, 7.25667, 13.370278], [8.125123, 13.701666, 14.464577], [-4.511093, 11.110457, 14.970105], [9.241429, 10.479168, 13.370278], [8.125123, 13.701666, 12.275979], [7.377105, 9.814852, 11.770451], [-4.879381, 9.196773, 11.770451], [-6.030009, 12.425877, 11.770451], [8.850259, 8.539063, 14.970105], [7.756834, 11.787982, 14.970105]]}, "relaxed": {"symbols": ["As", "As", "As", "As", "As", "As", "As", "As", "As", "As", "As", "As", "As", "As", "As", "As", "As", "As", "As", "As", "As", "As", "As", "As", "As", "As", "As", "As", "As", "As", "As", "As", "As", "As", "As", "As", "As", "As", "Zn", "P", "S", "Zn", "P", "S", "S", "S", "S", "S", "Zn", "P", "S", "Zn", "P", "S", "S", "S", "S", "S", "Zn", "P", "S", "Zn", "P", "S", "S", "S", "S", "S", "Zn", "P", "S", "Zn", "P", "S", "S", "S", "S", "S", "Zn", "P", "S", "Zn", "P", "S", "S", "S", "S", "S", "Zn", "P", "S", "Zn", "P", "S", "S", "S", "S", "S", "Zn", "P", "S", "Zn", "P", "S", "S", "S", "S", "S"], "cell": [[15.628286, 0.0, 0.0], [-7.814142, 13.534492, 0.0], [0.0, 0.0, 22.171488]], "positions": [[12.74855, 2.138776, 7.000538], [10.695219, 2.373231, 8.377993], [9.461265, 0.710837, 7.004456], [7.400774, 0.950417, 8.367561], [9.868016, 4.271557, 7.002109], [7.815121, 4.510988, 8.380477], [6.578909, 2.852612, 7.002301], [4.522114, 3.087357, 8.378701], [3.291861, 1.424169, 7.001761], [1.237197, 1.658344, 8.372141], [-0.001968, -0.002094, 7.002415], [13.568384, 0.242288, 8.374335], [10.27961, 7.836864, 7.004657], [8.223015, 8.076771, 8.377173], [6.991896, 6.409719, 7.004677], [4.932097, 6.645035, 8.371326], [3.698213, 4.983652, 7.00221], [1.643136, 5.225886, 8.376703], [0.410207, 3.561446, 7.00615], [-1.646576, 3.7987, 8.378475], [7.401698, 9.972649, 7.0], [5.350117, 10.208142, 8.378236], [4.112027, 8.549148, 7.002495], [2.056043, 8.790085, 8.375512], [0.822033, 7.124881, 7.003803], [-1.234402, 7.358162, 8.37823], [-2.468135, 5.697668, 7.002913], [11.100143, 5.933764, 8.371811], [4.523034, 12.108304, 7.006437], [2.464619, 12.342794, 8.376935], [1.230013, 10.685678, 7.001997], [-0.824718, 10.920561, 8.380068], [-2.053645, 9.258401, 7.001497], [-4.107711, 9.49884, 8.372213], [-1.648252, 12.818817, 7.00296], [-3.703484, 13.061185, 8.379603], [-4.937518, 11.398922, 7.00575], [8.631315, 11.631293, 8.377756], [9.246158, 1.458704, 13.571691], [7.009258, 7.900937, 14.662674], [9.995141, 5.315367, 15.169676], [8.12986, 4.681767, 13.57011], [7.01069, 7.901727, 12.470659], [6.262129, 4.021053, 11.962185], [9.622315, 3.397548, 11.962076], [8.487437, 6.61497, 11.964806], [7.740079, 2.741273, 15.16962], [6.637589, 5.979935, 15.170269], [4.779703, 5.325158, 13.571341], [2.543419, 11.76854, 14.661668], [5.530084, 9.18261, 15.169141], [3.664709, 8.548433, 13.571726], [2.543561, 11.768629, 12.469684], [1.796032, 7.88579, 11.965553], [5.159304, 7.264307, 11.96953], [4.02017, 10.486538, 11.961658], [3.274879, 6.607942, 15.169621], [2.172685, 9.8471, 15.16939], [-4.150286, 13.060648, 13.570451], [1.426927, 5.96611, 14.662279], [4.412757, 3.381759, 15.169941], [2.548172, 2.748168, 13.571301], [1.427982, 5.964734, 12.470212], [0.674977, 2.092643, 11.973442], [4.042504, 1.45775, 11.961316], [2.911634, 4.684735, 11.965396], [2.159181, 0.807846, 15.17041], [1.056269, 4.046062, 15.171488], [0.315171, 9.193418, 13.570881], [5.891718, 2.100468, 14.663237], [1.064325, 13.048582, 15.170084], [-0.801422, 12.415573, 13.571462], [5.891297, 2.100204, 12.471726], [-2.669529, 11.755042, 11.961605], [0.695217, 11.127286, 11.958813], [7.372974, 0.816058, 11.977668], [-1.18998, 10.474914, 15.168591], [5.520887, 0.179344, 15.171001], [-0.800495, 3.391887, 13.571109], [-3.039043, 9.83456, 14.662741], [-0.052097, 7.248446, 15.168436], [-1.917892, 6.613705, 13.571183], [-3.038689, 9.834565, 12.471058], [11.850051, 5.95601, 11.972425], [-0.42192, 5.326485, 11.959777], [-1.560463, 8.555195, 11.961941], [-2.305875, 4.672954, 15.169667], [-3.408114, 7.91357, 15.171216], [5.897838, 11.126435, 13.570765], [11.473591, 4.033652, 14.662879], [14.459041, 1.447146, 15.16999], [12.593393, 0.814972, 13.571015], [11.47428, 4.032477, 12.470693], [10.728148, 0.158266, 11.965245], [6.278162, 13.056415, 11.967441], [12.950587, 2.748402, 11.962743], [4.391861, 12.407958, 15.16946], [11.102513, 2.112888, 15.170931], [10.361972, 7.260341, 13.571588], [0.310994, 0.166941, 14.663843], [-4.517182, 11.116289, 15.170095], [9.246007, 10.481001, 13.571217], [0.312112, 0.166488, 12.472745], [7.379043, 9.823377, 11.959968], [-4.893009, 9.19165, 11.971631], [-6.018934, 12.424012, 11.96639], [8.856917, 8.541222, 15.17069], [7.75505, 11.779916, 15.170742]]}}, "notes_on_the_results": {"warnings": ["One barrier is too near zero for this method to settle the type of alignment."]}, "run_times": ["r²SCAN+rVV10 relaxation of a free sheet in VASP, on 9×9 k-points (2 atoms): 162 s on 16 vCPUs (AMD EPYC).", "r²SCAN and HSE06 bands of a free sheet in VASP, on 18×18 k-points (2 atoms): 73 s on 16 vCPUs (AMD EPYC).", "r²SCAN bands of a free sheet with spin–orbit coupling in VASP, on 36×36 k-points (2 atoms): 79 s on 16 vCPUs (AMD EPYC).", "r²SCAN+rVV10 relaxation of a free sheet in VASP, on 6×6 k-points (10 atoms): 965 s on 16 vCPUs (AMD EPYC).", "r²SCAN and HSE06 bands of a free sheet in VASP, on 6×6 k-points (10 atoms): 198 s on 60 vCPUs (AMD EPYC).", "r²SCAN bands of a free sheet with spin–orbit coupling in VASP, on 6×6 k-points (10 atoms): 126 s on 60 vCPUs (Intel Xeon).", "r²SCAN+rVV10 search for the stack's spacing in VASP, on 2×2 k-points (108 atoms): 1,753 s on 60 vCPUs (AMD EPYC).", "r²SCAN+rVV10 relaxation of the stack in VASP, on 2×2 k-points (108 atoms): 2,412 s on 60 vCPUs (AMD EPYC).", "r²SCAN+rVV10 energy and dipole of the stack in VASP, on 2×2 k-points (108 atoms): 2,207 s on 60 vCPUs (AMD EPYC).", "r²SCAN+rVV10 energy and dipole of the stack's lower sheet in VASP, on 2×2 k-points (38 atoms): 361 s on 60 vCPUs (AMD EPYC).", "r²SCAN+rVV10 energy and dipole of the stack's upper sheet in VASP, on 2×2 k-points (70 atoms): 714 s on 60 vCPUs (AMD EPYC)."]}